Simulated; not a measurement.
{"formula": "NpAuGa", "space_group": "P6_3/mmc", "property": "Mössbauer parameters", "of": {"nucleus": "237Np"}, "method": {"name": "r²SCAN", "program": "dft", "known_error": "In our tests its isomer shifts missed 6 measured ones by 6 mm/s on average, of a range of 92."}, "notes": ["The parameters are for atoms at rest. They are calculated with harder PAW data than usual. Velocities are for the γ ray of 59.54 keV. The coupling is eQVzz, for the ground level's tabulated quadrupole moment Q of +3886 mb (Stone, IAEA, INDC(NDS)-0833, 2021).", "The isomer shift is against NpAl₂, from the density at the nucleus by a straight line that is fitted to the measured shifts of 6 sites. So few sites, of which only one is in a metal, make the known error itself unsure. The one of Np(VI) was missed by 16 mm/s when it was left out of the fit. We haven't compared this nucleus's calculated couplings with measured ones.", "Spin–orbit coupling is left out, which can move the gradients at and beside Np and Au. In our tests it moved some heavy elements' by next to nothing, and Bi's in Bi₂Se₃ by over half.", "The gradients are those of the magnetic state, whose order, uneven filling of the orbitals or slight distortion can give a site a gradient or an asymmetry that the structure's symmetry forbids.", "The remaining notes are on the crystal's structure and ground state.", "A partly filled 5f shell has several states in r²SCAN, and a calculation can end in one that is up to 0.1 eV per atom above the lowest, with another gap and another ranking of the magnetic orders. In our tests, r²SCAN's volumes for metals with moments on uranium, plutonium or americium ran from 6% too small to 15% too large.", "The ground state's moments on neptunium are the spins alone, without the orbital moments that spin–orbit coupling brings. The real moments on neptunium, and their order, may be quite different, and in many such metals they vanish.", "DFT can miss strong correlation in the 5f bands of neptunium, so the real states at the Fermi level may be quite different.", "r²SCAN can give a metal moments that are too large, or that the real one lacks, and can choose the wrong order."], "caution": "The crystal's structure or ground state is in some doubt; see the notes after the results.", "structure": {"cell": {"a": 4.548, "c": 7.304}, "sites": [["Np", "2a", 0, 0, 0], ["Au", "2c", "1/3", "2/3", 0.25], ["Ga", "2d", "1/3", "2/3", 0.75]], "relaxed_in": "r²SCAN", "starting_structure": "a calculated one from the Open Quantum Materials Database"}, "values": {"sites": {"Np": {"isomer_shift_mm_per_s": 14, "quadrupole_coupling_mm_per_s": null}}}, "ground_state": {"method": "r²SCAN", "program": "dft", "energy_above_hull_meV_per_atom": 25, "magnetic_order": "antiferromagnetic"}, "notes_on_the_results": {"notes": ["At Np the calculation gives a quadrupole coupling eQVzz of −2.81 mm/s, from Vzz = −1.44 at 17° to its shortest bond (to Au) and η = 0.46 (a coarser mesh of k-points changes it by 0.41 mm/s), with Vzz in 10²¹ V/m².", "No quadrupole coupling is given as a value, since the f shell may be partly filled, and this calculation can't be relied on for which of its orbitals are filled.", "No hyperfine field is given, since at Np it usually comes mostly from the 5f electrons' orbital moment, which needs spin–orbit coupling.", "The remaining notes are on the crystal's structure and ground state.", "The crystal's relaxation moved far from the starting structure.", "In its magnetic order, a distortion shifts atoms by up to 0.02 Å, which is averaged out in the structure that is given."]}, "run_times": {"this_property": ["r²SCAN single point with electric field gradients, 2 runs (12 atoms, spin-polarised, 800 eV cutoff): 2.2 min (320 k-points) and 4.8 min (672 k-points) on 16 vCPUs (Intel Xeon)."]}}